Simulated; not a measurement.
{"formula": "La2GaAl2Si", "space_group": "P-6m2", "property": "Bader charges", "method": {"name": "r²SCAN, with Bader's analysis of the density", "program": "our DFT code", "known_error": "In our tests on over 100 crystals, our DFT code's and VASP's mean charges of an element differed by 0.01 e in the median, and by about 0.3 e at most, in perchlorates, where our DFT code's match a calculation with all the electrons."}, "notes": ["Sites are numbered by element in the order of the structure's list, and are given only where an element's atoms differ by 0.05 e or more.", "A Bader charge is not an oxidation state: in a salt it's usually smaller, and in an alloy it also counts how the atoms share the space.", "Our own script averages the atoms' charges, and gives any maximum of the density on a bond between two like atoms of a non-metal or metalloid to those atoms.", "Electrons between the atoms, as in an electride, count as an atom's unless the density has a maximum there."], "values": {"mean_charges_e": {"La": 1.39, "Ga": -2.09, "Al": 0.83, "Si": -2.35}, "charges_of_unlike_sites_e": {"Al1": 0.7, "Al2": 0.97}, "mean_basin_volumes_Å3": {"La": 24.2, "Ga": 31.3, "Al": 15.3, "Si": 32.9}}, "structure": {"cell": {"a": 4.298, "c": 8.947}, "sites": [["La", "2g", 0, 0, 0.2517], ["Ga", "1c", "1/3", "2/3", 0], ["Al", "1e", "2/3", "1/3", 0], ["Al", "1f", "2/3", "1/3", 0.5], ["Si", "1d", "1/3", "2/3", 0.5]], "relaxed_in": "r²SCAN", "starting_structure": "a calculated one, made by putting other elements into a structure from the Materials Project or the Crystallography Open Database and relaxing it with the learned potential PET-OMat"}, "ground_state": {"method": "r²SCAN", "program": "our DFT code", "energy_above_hull_meV_per_atom": 0, "magnetic_order": "none"}, "run_times": {"this_property": ["Our DFT code, r²SCAN single point with Bader charges (6 atoms, 864 k-points): 18 s on 4 vCPUs (AMD EPYC)."]}}